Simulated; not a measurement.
{"formula": "Cs2RbAlH6", "space_group": "Fm-3m", "property": "effective masses", "method": {"name": "r²SCAN without spin–orbit coupling or phonons, as the bare bands' conductivity masses, averaged over each edge's carriers at 300 K", "program": "The DFT code and BoltzTraP2 26.3.1", "known_error": "In our tests against HSE06 with spin–orbit coupling, r²SCAN's mean masses were 8% off for the electrons of 12 semiconductors and 13% off for the holes of nine, which were mostly too light."}, "notes": ["The distance to the next band is the least at one k-point, among the states within 0.1 eV of the edge.", "Coordinates of k are in the reciprocal axes of the conventional cell.", "The remaining notes are on the crystal's structure and ground state.", "The gap in r²SCAN is typically 20 to 30% too narrow, by our tests."], "values": {"electron_mass_mₑ": 0.38, "electron_density_of_states_mass_mₑ": 0.4, "effective_density_of_conduction_states_at_300_K_per_cm3": 6.4e+18, "conduction_bottom_at": "Γ", "distance_to_the_next_conduction_band_eV": 1.16, "hole_mass_mₑ": 2.7, "hole_density_of_states_mass_mₑ": 14, "effective_density_of_valence_states_at_300_K_per_cm3": 1.3e+21, "valence_top_at": "near k = (0.57, 0.57, 0)", "distance_to_the_next_valence_band_eV": 0.0}, "structure": {"cell": {"a": 8.99}, "sites": [["Cs", "8c", 0.25, 0.25, 0.25], ["Rb", "4a", 0, 0, 0], ["Al", "4b", 0.5, 0.5, 0.5], ["H", "24e", 0.3027, 0, 0]], "relaxed_in": "r²SCAN", "starting_structure": "a calculated one from the Alexandria database"}, "ground_state": {"method": "r²SCAN", "program": "dft", "energy_above_hull_meV_per_atom": 0, "magnetic_order": "none"}, "run_times": {"this_property": ["r²SCAN single point with band energies, 4 runs (10 atoms, 4×4×4 k-mesh): from 5 s (bands at 20 k-points) to 8 s (bands at 124 k-points) on 4 vCPUs, summing to 24 s.", "r²SCAN single point with band energies, 3 runs (10 atoms, 4×4×4 k-mesh): from 4 s (bands at 246 k-points) to 7 s (bands at 320 k-points) on 16 vCPUs, summing to 17 s.", "BoltzTraP2, band interpolation and Boltzmann transport (10 atoms, 3 bands, 380 irreducible k-points): 16 s on 4 vCPUs (AMD EPYC).", "Together these used 7.2 vCPU-minutes."]}}